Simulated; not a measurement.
{"formula": "K3Sb", "space_group": "Fm-3m", "property": "spin–orbit splittings at the band edges", "method": {"name": "r²SCAN with spin–orbit coupling", "program": "dft", "known_error": "In our tests on 11 semiconductors with no atom heavier than tellurium, r²SCAN's split-off energies were typically 5% under the measured ones (in Carrier and Wei, arXiv:cond-mat/0403409), while its gaps are usually too narrow, and its spin splittings have had only one test against measurement (Sakano et al., arXiv:1205.3005)."}, "notes": ["The bands, and so the gap, were made self-consistent with spin–orbit coupling, with no atom moved.", "The crystal has an inversion, which with time reversal keeps every level twofold, so no band's spins are split.", "The remaining notes are on the crystal's structure and ground state.", "The gap in r²SCAN+rVV10 is typically 20 to 30% too narrow, by our tests.", "With spin–orbit coupling a gap in r²SCAN+rVV10 is usually too narrow, so it needn't be nearer the real one than the gap without."], "structure": {"cell": {"a": 8.382}, "sites": [["K", "4a", 0, 0, 0], ["K", "8c", 0.25, 0.25, 0.25], ["Sb", "4b", 0.5, 0.5, 0.5]], "relaxed_in": "r²SCAN+rVV10", "starting_structure": "a measured one from the Crystallography Open Database"}, "values": {"r²SCAN_gap_without_the_coupling_eV": 1.44, "r²SCAN_gap_with_the_coupling_eV": 1.3, "valence_top_at": "Γ", "conduction_bottom_at": "Γ", "valence_split_off_energy_eV": 0.44, "valence_spin_splitting_meV": 0, "valence_spin_splitting_coefficient_α_eV_Å": 0, "conduction_spin_splitting_meV": 0, "conduction_spin_splitting_coefficient_α_eV_Å": 0}, "measured": ["Measured: band gap 1.4 eV (cubic, p-type photocathode).", "Measured: band gap 1.4 eV (cubic, p-type)."], "ground_state": {"method": "r²SCAN+rVV10", "program": "dft", "energy_above_hull_meV_per_atom": 0, "magnetic_order": "none"}, "notes_on_the_results": {"notes": ["Without the coupling, the valence edge at Γ is a threefold level. With it, the edge there is fourfold, counting spins, and a twofold level lies 443 meV lower, which is the split-off energy.", "Without the coupling, the conduction edge isn't a threefold level that lies clear of the other bands, so it gets no split-off energy."]}, "run_times": {"this_property": ["r²SCAN single point, 2 runs (4 atoms): 6 s (4×4×4 k-mesh) and 6 s (7×7×7 k-mesh) on 4 vCPUs (AMD EPYC).", "r²SCAN single point with band energies, 2 runs (4 atoms, 4×4×4 k-mesh): 5 s (bands at 2 k-points) and 7 s (bands at 32 k-points) on 4 vCPUs (AMD EPYC).", "r²SCAN+SOC single point with band energies (4 atoms, 4×4×4 k-mesh, with a search for the band edges over many further k-points): 5 s on 16 vCPUs (AMD EPYC).", "Together these used 2.9 vCPU-minutes."]}}